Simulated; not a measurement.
{"formula": "Ac2TiP2N6", "space_group": "R-3m", "property": "orbital make-up of the electronic states", "method": {"name": "r²SCAN, with Löwdin's projections of the states", "program": "our DFT code", "known_error": "In our tests on 61 crystals, our DFT code and VASP agreed within 0.05 eV on a centre and 1 point on a share nine times in ten, but another choice of orbitals often changes a share by 10 to 60% of itself, and typically moves a centre by 0.1 eV, or by 0.3 for an early metal's d and 0.7 for a metal's p."}, "notes": ["Our DFT code projects the states on free atoms' orbitals, made orthogonal by Löwdin's method, and our own script averages over energy, so counts and shares are approximate.", "A shell's centre is the mean energy of the middle 80% of its filled states, over all its element's atoms, and its marks are the means around their 10% and 90% points. Its count includes its share of the bonds, so a formally empty shell has one too.", "What a shell has below the lowest energy that is counted, as in the 2s bands of N, O and F, is left out, so its count can be short.", "Energies are from the valence-band top, and states are counted down to −12 eV. A shell may have gaps between its marks, so its centre is a mean and needn't be a level. Weight in a distant band can pull a mark far out, and the centre too.", "The shares of the highest filled and the lowest empty state are means over any states that are degenerate with them. Those within 0.3 eV can differ, since a flatter band nearby can outweigh that state.", "The rest of the states lies in shells that aren't named, such as most elements' outer s, or in no orbital, as between the atoms. Most metals' empty p shells aren't projected on, so their neighbours' counts and shares take in part of that weight.", "The d shell of Ac is wide enough to take in part of the neighbours' states, so its weight in the filled states can be too high.", "The f shell of Ac is empty in the free atom, so its count is mixed in from other states, and its weight in the filled states depends much on the projection.", "The values leave out spin–orbit coupling.", "The remaining notes are on the crystal's structure and ground state.", "The gap in r²SCAN is typically 20 to 30% too narrow, by our tests."], "values": {"filled_shells": {"Ac 6d": {"electrons_per_atom": 1.2, "centre_eV": -3.36, "lower_mark_eV": -6.3, "upper_mark_eV": -1.3}, "Ac 5f": {"electrons_per_atom": 0.4, "centre_eV": -2.99, "lower_mark_eV": -6.8, "upper_mark_eV": -1.0}, "Ti 3d": {"electrons_per_atom": 2.1, "centre_eV": -4.15, "lower_mark_eV": -6.9, "upper_mark_eV": -1.6}, "P 3p": {"electrons_per_atom": 1.6, "centre_eV": -5.85, "lower_mark_eV": -9.5, "upper_mark_eV": -2.0}, "N 2p": {"electrons_per_atom": 4.1, "centre_eV": -3.29, "lower_mark_eV": -6.4, "upper_mark_eV": -1.1}}, "shares_within_0.3_eV_of_the_valence_band_top_percent": {"N 2p": 64, "P 3p": 12, "Ac 5f": 3, "Ti 3d": 3, "Ac 6d": 2, "the rest": 16}, "shares_within_0.3_eV_of_the_conduction_band_bottom_percent": {"Ti 3d": 75, "Ac 6d": 7, "N 2p": 7, "P 3p": 3, "Ac 5f": 2, "the rest": 6}, "shares_of_the_highest_filled_state_percent": {"N 2p": 65, "P 3p": 13, "Ac 5f": 3, "Ac 6d": 1, "the rest": 18}, "shares_of_the_lowest_empty_state_percent": {"Ti 3d": 65, "Ac 6d": 13, "N 2p": 6, "P 3p": 1, "the rest": 15}}, "structure": {"cell": {"a": 5.593, "c": 16.028}, "sites": [["Ac", "6c", 0, 0, 0.2346], ["Ti", "3a", 0, 0, 0], ["P", "6c", 0, 0, 0.4342], ["N", "18h", 0.1624, 0.8376, 0.5904]], "relaxed_in": "r²SCAN", "starting_structure": "a calculated one from the Alexandria database"}, "ground_state": {"method": "r²SCAN", "program": "our DFT code", "energy_above_hull_meV_per_atom": 25, "magnetic_order": "none"}, "run_times": {"this_property": ["Our DFT code, r²SCAN single point with density of states (11 atoms, 6×6×6 k-mesh, 12×12×12 k-mesh for the density of states): 19 s on 16 vCPUs (Intel Xeon)."]}}